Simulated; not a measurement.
{"formula": "Bi3W2SbO12", "space_group": "P1", "property": "orbital make-up of the electronic states", "method": {"name": "r²SCAN, with Löwdin's projections of the states", "program": "our DFT code", "known_error": "In our tests on 61 crystals, our DFT code and VASP agreed within 0.05 eV on a centre and 1 point on a share nine times in ten, but another choice of orbitals often changes a share by 10 to 60% of itself, and typically moves a centre by 0.1 eV, or by 0.3 for an early metal's d and 0.7 for a metal's p."}, "notes": ["Our DFT code projects the states on free atoms' orbitals, made orthogonal by Löwdin's method, and our own script averages over energy, so counts and shares are approximate.", "A shell's centre is the mean energy of the middle 80% of its filled states, over all its element's atoms, and its marks are the means around their 10% and 90% points. Its count includes its share of the bonds, so a formally empty shell has one too.", "What a shell has below the lowest energy that is counted, as in the 2s bands of N, O and F, is left out, so its count can be short.", "Energies are from the valence-band top, and states are counted down to −12 eV, or −17 for Bi 6s and Sb 5s. A shell may have gaps between its marks, so its centre is a mean and needn't be a level. Weight in a distant band can pull a mark far out, and the centre too.", "The shares of the highest filled and the lowest empty state are means over any states that are degenerate with them. Those within 0.3 eV can differ, since a flatter band nearby can outweigh that state.", "The rest of the states lies in shells that aren't named, such as most elements' outer s, or in no orbital, as between the atoms. Most metals' empty p shells aren't projected on, so their neighbours' counts and shares take in part of that weight.", "These states are calculated without spin–orbit coupling, which would split Bi 6p, Sb 5p and W 5d."], "values": {"filled_shells": {"Bi 6s": {"electrons_per_atom": 1.8, "centre_eV": -8.39, "lower_mark_eV": -10.2, "upper_mark_eV": -1.3}, "Bi 6p": {"electrons_per_atom": 1.3, "centre_eV": -3.83, "lower_mark_eV": -5.8, "upper_mark_eV": -1.5}, "W 5d": {"electrons_per_atom": 3.1, "centre_eV": -5.03, "lower_mark_eV": -6.8, "upper_mark_eV": -3.0}, "Sb 5s": {"electrons_per_atom": 1.6, "centre_eV": -5.72, "lower_mark_eV": -9.3, "upper_mark_eV": -0.1}, "Sb 5p": {"electrons_per_atom": 1.4, "centre_eV": -3.54, "lower_mark_eV": -5.7, "upper_mark_eV": -0.2}, "O 2p": {"electrons_per_atom": 4.9, "centre_eV": -3.19, "lower_mark_eV": -6.1, "upper_mark_eV": -1.2}}, "shares_within_0.3_eV_of_the_valence_band_top_percent": {"O 2p": 60, "Sb 5s": 20, "Sb 5p": 12, "Bi 6p": 2, "Bi 6s": 2, "W 5d": 1, "the rest": 3}, "shares_within_0.3_eV_of_the_conduction_band_bottom_percent": {"W 5d": 69, "O 2p": 25, "Bi 6p": 2, "the rest": 3}, "shares_of_the_highest_filled_state_percent": {"O 2p": 57, "Sb 5s": 24, "Sb 5p": 13, "Bi 6p": 1, "W 5d": 1, "the rest": 2}, "shares_of_the_lowest_empty_state_percent": {"W 5d": 70, "O 2p": 24, "Bi 6p": 2, "Sb 5p": 1, "the rest": 3}}, "structure": {"cell": {"a": 5.466, "b": 5.514, "c": 8.752, "alpha": 108.64, "beta": 89.99, "gamma": 90.58}, "sites": [["Bi", "1a", 0, 0, 0], ["Bi", "1a", 0.0536, 0.3608, 0.6887], ["Bi", "1a", 0.5027, 0.8547, 0.6869], ["W", "1a", 0.0215, 0.7261, 0.3414], ["W", "1a", 0.5266, 0.2282, 0.34], ["Sb", "1a", 0.5604, 0.4882, 0.9894], ["O", "1a", 0.1015, 0.9047, 0.556], ["O", "1a", 0.2456, 0.7313, 0.8326], ["O", "1a", 0.2402, 0.4771, 0.3058], ["O", "1a", 0.2977, 0.9818, 0.3031], ["O", "1a", 0.3091, 0.2354, 0.839], ["O", "1a", 0.4478, 0.402, 0.5556], ["O", "1a", 0.5907, 0.2005, 0.1239], ["O", "1a", 0.7489, 0.7153, 0.8455], ["O", "1a", 0.789, 0.0612, 0.3757], ["O", "1a", 0.753, 0.5637, 0.3808], ["O", "1a", 0.7968, 0.2287, 0.8515], ["O", "1a", 0.9534, 0.6885, 0.1253]], "relaxed_in": "r²SCAN", "starting_structure": "a calculated one from the Materials Project"}, "ground_state": {"method": "r²SCAN", "program": "our DFT code", "energy_above_hull_meV_per_atom": 8, "magnetic_order": "none"}, "notes_on_the_results": {"notes": ["The remaining notes are on the crystal's structure and ground state.", "Without spin–orbit coupling, a wide gap in r²SCAN of an oxide of Bi is typically within about 10% of the measured edge of absorption."]}, "run_times": {"this_property": ["Our DFT code, r²SCAN single point with density of states (18 atoms, 75 k-points, 770-point k-mesh for the density of states): 1.8 min on 16 vCPUs (AMD EPYC)."]}}